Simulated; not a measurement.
{"formula": "MgRh8", "space_group": "I4/mmm", "property": "magnetic ground state among collinear orders", "method": {"name": "r²SCAN", "program": "dft", "known_error": "On metals with no moment on V to Ni or in an f shell in our tests, it told rightly whether a magnet has a net moment or is an antiferromagnet in 4 of 7, gave moments to 7 of 18 that have no magnetic order, and made weak magnets' moments several times too large. Its competing phases and elements may have used any of our builds. Put on one zero, their energies agreed within 0.13 meV per atom in nine of ten, but about one magnetic run in fifty ended in another state."}, "notes": ["The moments are spins alone, and a site's is that within a sphere whose radius is about 0.4 of its atom's shortest bond.", "A label such as Rh1 counts that element's sites, in the structure's order."], "caution": "Some of these results are doubtful; see the notes after them.", "values": {"magnetic_order": "ferromagnetic", "kind_of_order_is_decided_in_this_method": false, "net_moment_μB_per_formula_unit": 3.21, "magnetisation_T": 0.3, "site_moments_μB": {"Rh1": 0.48, "Rh2": 0.34}, "spin_polarisation_at_fermi_level_percent": -9, "list_of_orders": [{"order": "parallel spins", "energy_meV_per_magnetic_atom": 0}, {"order": "no moments", "energy_meV_per_magnetic_atom": 0.2}]}, "structure": {"cell": {"a": 8.126, "c": 3.82}, "sites": [["Mg", "2a", 0, 0, 0], ["Rh", "8h", 0.3298, 0.3298, 0], ["Rh", "8i", 0.3346, 0, 0]], "relaxed_in": "r²SCAN", "starting_structure": "a calculated one from the Open Quantum Materials Database"}, "ground_state": {"method": "r²SCAN", "program": "dft", "energy_above_hull_meV_per_atom": 78}, "notes_on_the_results": {"notes": ["By their coarse meshes of k-points, the list's energies can be several meV off.", "The polarisation is averaged over about 0.1 eV, and is negative since it favours the minority spin.", "The magnetic order is undecided, since the lowest states are too close to rank with confidence. One of them has no moments, and the values are for another. DFT often gives a metal weak moments that the real one lacks, so this one's may not be real.", "This is the lowest state found from 32 collinear starts. The list's distances and energies, per Rh, are from rougher runs with fewer k-points, on the structure relaxed from parallel spins. With the two compared states relaxed and with the full k-points, the best other state lies 0.6 meV per Rh higher.", "The ground state leaves out spin–orbit coupling, which is strong on Rh, and can change or remove the moments, and with them the order and any gap."]}}